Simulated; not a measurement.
{"formula": "AgInTe2", "space_group": "I-42d", "property": "self-trapping of a carrier as a small polaron", "of": {"carrier": "electron"}, "method": {"name": "r²SCAN+rVV10 supercell at one k-point, searched from several distortions in PBEsol, with the carrier's self-interaction avoided by taking its energy from an orbital of the distorted, neutral cell and its forces from a run with a twentieth of it", "program": "VASP 6.6.1, with our DFT code for the permittivities", "known_error": "In 34 cases in oxides and halides, of which only three were free holes, it agreed with measurement on whether a carrier traps itself."}, "notes": ["A starting distortion around a single atom was calculated for In, and for no other element.", "The values leave out spin–orbit coupling.", "The remaining notes are on the crystal's structure and ground state.", "r²SCAN+rVV10 puts Cu's and Ag's filled d levels too high, so such a compound's gap is typically 0.6 to 1.1 eV too narrow, and can close.", "With spin–orbit coupling a gap in r²SCAN+rVV10 is usually too narrow, so it needn't be nearer the real one than the gap without."], "structure": {"cell": {"a": 6.476, "c": 12.758}, "sites": [["Ag", "4a", 0, 0, 0], ["In", "4b", 0, 0, 0.5], ["Te", "8d", 0.2457, 0.25, 0.125]], "relaxed_in": "r²SCAN+rVV10", "starting_structure": "a measured one from the Crystallography Open Database"}, "values": {"trapping_energy_eV": 0.0}, "ground_state": {"method": "r²SCAN+rVV10", "program": "our DFT code", "energy_above_hull_meV_per_atom": 0, "magnetic_order": "none"}, "notes_on_the_results": {"notes": ["The supercell has 48 atoms, and its images lie 12.1 Å apart. In that cell, at one mean-value k-point, away from Γ, VASP relaxed one starting distortion with PBEsol, in which it never bound the electron, and then that one with r²SCAN+rVV10. In r²SCAN+rVV10, at that k-point, the undistorted cell's lowest empty orbital is 55% on Te, 31% on In and 13% on Ag, counting only what lies within spheres about the atoms, which would miss much of it if it is s-like.", "No self-trapped electron was found. From the likeliest starting structure it spread too far to count as localised in both functionals, even when the forces that it exerts on the atoms were artificially increased. So the trapping energy is given as 0. A large polaron, wider than the cell, isn't ruled out."]}, "run_times": {"this_property": ["Our DFT code, r²SCAN single point, 2 runs (8 atoms): 7 s (32 k-points) and 9 s (147 k-points) on 4 vCPUs (Intel Xeon 6975P-C).", "Our DFT code, r²SCAN single point with band energies, 2 runs (8 atoms, 5×5×5 k-mesh): 8 s (bands at 3 k-points) and 17 s (bands at 61 k-points) on 4 vCPUs.", "Our DFT code, r²SCAN DFPT Γ-point phonons, permittivity and Born charges with their ground state (8 atoms, 147 k-points, 147-point k-mesh for the density and further k-points of its own for the field's response): 68 s on 16 vCPUs (AMD EPYC).", "pydefect, finite-size charge corrections, 2 runs: 2 to 3 s each on 4 vCPUs (AMD EPYC)."]}}